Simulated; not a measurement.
{"formula": "Ba3Cu2Al2F16", "space_group": "P2_1", "property": "band gap", "method": {"name": "HSE06, without phonons or spin–orbit coupling", "program": "dft", "known_error": "In our tests on 44 magnetic insulators of 3d metals, HSE06 missed the measured gap, mostly an edge of absorption, by 0.7 eV on average, and was usually too wide."}, "notes": ["Excitations within a partly filled d shell can absorb light far below this gap.", "Coordinates of k are in the reciprocal axes of the conventional cell.", "The remaining notes are on the crystal's structure and ground state.", "r²SCAN can choose the wrong magnetic order, or give one to a crystal that really has none."], "values": {"band_gap_eV": 5.09, "gap_type": "direct", "valence_top_at": "zone-boundary point k = (0, 0, 0.5)", "conduction_bottom_at": "zone-boundary point k = (0, 0, 0.5)", "least_direct_gap_eV": 5.09, "sizes_of_the_largest_moments_within_atomic_spheres_μB": {"Cu": 0.82}}, "structure": {"cell": {"a": 7.342, "b": 5.305, "c": 15.983, "beta": 96.51}, "sites": [["Ba", "2a", 0.165, 0, 0.1146], ["Ba", "2a", 0.2532, 0.0716, 0.53], ["Ba", "2a", 0.3111, 0.019, 0.8163], ["Cu", "2a", 0.2157, 0.5481, 0.3047], ["Cu", "2a", 0.4375, 0.0726, 0.3291], ["Al", "2a", 0.0804, 0.5816, 0.6593], ["Al", "2a", 0.33, 0.5256, 0.9755], ["F", "2a", 0.0337, 0.3868, 0.3663], ["F", "2a", 0.0518, 0.6318, 0.2099], ["F", "2a", 0.0571, 0.6328, 0.7675], ["F", "2a", 0.1022, 0.56, 0.5464], ["F", "2a", 0.1379, 0.9282, 0.3623], ["F", "2a", 0.1435, 0.7358, 0.9471], ["F", "2a", 0.1851, 0.2585, 0.956], ["F", "2a", 0.2089, 0.2995, 0.678], ["F", "2a", 0.2925, 0.7644, 0.6707], ["F", "2a", 0.3015, 0.5362, 0.0841], ["F", "2a", 0.367, 0.2534, 0.2307], ["F", "2a", 0.3893, 0.3945, 0.3894], ["F", "2a", 0.4001, 0.5148, 0.8727], ["F", "2a", 0.4057, 0.7614, 0.2632], ["F", "2a", 0.4699, 0.8206, 0.9925], ["F", "2a", 0.4997, 0.4195, 0.5674]], "relaxed_in": "r²SCAN", "starting_structure": "a measured one from the Crystallography Open Database"}, "ground_state": {"method": "r²SCAN", "program": "dft", "energy_above_hull_meV_per_atom": 0, "band_gap_eV": 1.7, "magnetic_order": "ferrimagnetic"}, "notes_on_the_results": {"notes": ["Both edges belong to the spin of the negative moments.", "The valence bands are as high at the zone-boundary point k = (0.5, 0, 0), to within 0.01 eV.", "The remaining notes are on the crystal's structure and ground state.", "Its opposed Cu moments are equal, as in an antiferromagnet, and it counts as ferrimagnetic only because no symmetry relates their sites."]}, "run_times": {"this_property": ["HSE06 single point with band energies (46 atoms, 12 k-points, bands at 7 k-points, spin-polarised): 2.2 min on 32 vCPUs (AMD EPYC)."]}}